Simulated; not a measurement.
{"formula": "CuCl", "space_group": "F-43m", "property": "the optical frequencies, with the atoms that move in each", "method": {"name": "lattice dynamics at Γ, starting from the crystal as relaxed in LDA", "program": "our DFT code", "run_in": "LDA", "as_run": ["Our DFT code calculated the vibrations at Γ by perturbation theory in LDA, for the relaxed crystal."], "in_general": "The harmonic frequencies at the zone centre of the primitive cell are calculated in the ground state's own method and magnetic order, for a metal or an insulator. They leave out the longitudinal shift, anharmonicity and the rest of the zone, so they can't show that a crystal is stable. Against 15 or more crystals' measurements, r²SCAN's and HSE06's highest frequency was typically 2 or 3% off, more if soft. Our DFT code gives the force constants, or VASP the forces on displaced atoms, from which our own scripts take them. The scripts impose the crystal's symmetry and the acoustic sum rule, and find the modes."}, "notes": ["Our DFT code calculated the vibrations at Γ by perturbation theory in LDA, for the relaxed crystal."], "values": {"lowest_optical_vibration_at_Γ_in_cm⁻¹": 190, "highest_vibration_at_Γ_without_the_longitudinal_shift_in_cm⁻¹": 190}, "structure": {"cell": {"a": 5.208}, "sites": [["Cu", "4a", 0, 0, 0], ["Cl", "4c", 0.25, 0.25, 0.25]], "relaxed_in": "LDA", "starting_structure": "a measured one from the Crystallography Open Database"}, "notes_on_the_results": {"notes": ["Optical vibrations at Γ in cm⁻¹: 190 (×3). Its kinetic energy is 64% Cl and 36% Cu. In a polar crystal these are the transverse frequencies.", "Each element's frequency in cm⁻¹, if one of its atoms moved in every primitive cell, all in step, with the other atoms held, as a root mean square over sites and directions: Cu 114 and Cl 152. That leaves out the forces between an atom and its own copies, the nearest 3.7 Å away, so an atom that moved alone could be far faster. The root mean square of all the frequencies at Γ, with the three acoustic ones as zero, is 134 cm⁻¹."]}, "run_times": {"this_calculation": ["Our DFT code, LDA DFPT Γ-point phonons with their ground state (2 atoms, 1,024 k-points): 16 s on 4 vCPUs (Intel Xeon)."]}}